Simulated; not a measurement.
{"material": "amorphous SiO₂/largely crystalline HfO₂ with an oxide layer of 75% Dy and 25% B", "family": "dipole layers between amorphous silica and largely crystalline hafnia", "design": {"dopant": "Dy", "codopant": "B", "share": 25}, "added_cations_1e14_per_cm2": {"B": 1.81, "Dy": 5.44}, "method": "Learned potentials made this structure. NEP89 quenched the two films, and PET-MAD relaxed them, and then, with every mass set to 25 u, melted the middle of the stack at 5000 K, held it at 3200 K for 4.5 ps, cooled it to 1400 K in 9 ps and then to 100 K, and relaxed it. r²SCAN in our DFT code at 500 eV (PAW, Γ point, dipole correction) then relaxed it for up to 12 steps, towards 0.12 eV/Å. Atoms tagged 0 stayed where the potentials put them, and those tagged 2 moved as one body. The undoped stacks' and crystalline oxides' values were calculated beforehand in our DFT code, with the same PAW files. A threshold shift is the vacuum step of a blank, which is the same stack with a layer of HfO₂, less this stack's. The learned potential is poor for open 4f shells, so it melted Y in place of Dy, and only the DFT relaxation tells the two apart. There Dy is trivalent, with its 4f electrons held in the core, so their levels are left out of the gap.", "check_against_measurements": "This method missed its check: for six elements, differences between mean shifts were 0.32 V off, where 0.25 was allowed and predicting no change gives 0.44. That supports a large change's direction, and not its size. The other quantities are unchecked. No measured shift was compared for B. Measured with Dy alone, in other stacks: about −0.25 V from a 1 nm cap, of which an unknown share reached the interface (Van Elshocht et al., Journal of Vacuum Science and Technology B 27, 209, 2009).", "limits": "There is no silicon channel, gate metal or fixed charge, and the layer was put at the interface by hand. The potentials have no explicit long-range electrostatics. PET-MAD's energies favour large dipoles more than r²SCAN's do, so it probably exaggerates differences between layers. The slab's free faces can set its gap. The melt's height is fixed by an assumed volume for each oxide, which the added thickness mostly repeats.", "note": "This is one small glass. Its step scatters from glass to glass by 0.6 to 1.2 V, depending on the layer, so only the mean of many is a prediction. A state's shares are as our DFT code divides it among the atoms, and another division would give other shares.", "caution": "Some of these results are doubtful; see the notes after them.", "zero_of_the_shifts": "The blank only adds HfO₂ to HfO₂, which should shift nothing, yet its vacuum step lies 0.26 ± 0.05 V from that of the stack with no layer, for an unknown cause. So the zero of these shifts is unsure by about that much, and those from the blank were mostly more negative than the measured ones. This layer's mean shift is negative from the blank and positive from the stack with no layer, so the calculation doesn't show which way it moves a threshold.", "threshold_shift_of_all_cells_V": {"mean": -0.259, "standard_error": 0.069, "cells": 128, "mean_from_the_stack_with_no_layer": 0.006}, "r2SCAN": {"vacuum_step_hafnia_less_silica_eV": -1.056, "slab_gap_eV": 3.428, "highest_filled_state_shares": {"O": 0.94, "Si": 0.02, "Hf": 0.0, "Dy": 0.03, "B": 0.0}, "lowest_empty_state_shares": {"O": 0.44, "Si": 0.0, "Hf": 0.56, "Dy": 0.0, "B": 0.0}, "threshold_shift_V": 0.602, "largest_force_left_eV_per_angstrom": 0.052, "dopants": {"B": {"effective_coordination_number": 3.43, "oxygen_bond_angstrom": 1.427, "share_of_its_oxygens_on_Si": 0.0, "share_of_its_oxygens_on_Hf": 0.83}, "Dy": {"effective_coordination_number": 4.61, "oxygen_bond_angstrom": 2.205, "share_of_its_oxygens_on_Si": 0.52, "share_of_its_oxygens_on_Hf": 0.48}}, "Si_O_Si_bridges": 41, "oxygens_on_one_Si": 14, "O_O_bonds": 0}, "structure_from_the_learned_potentials": {"cell_angstrom": [10.5, 10.5, 30.0], "elements": "O O Si Si Si O O O Si O O Si O O Si O Si O Si Si O O O O O Si O Si O O O O Si O Si Si O O Si O O O O Si O O O O O O Si O O Si O O O O O O Si O Si O Si Si O O O Si Si O O O O O O O Hf O O Hf O Hf O Hf Hf O Hf O Hf Hf O O Hf O O O Hf O O O O O O Hf O O Hf O O Hf O O Hf O Hf O Hf O Hf Hf Hf O Hf O Hf O O O Hf O O O O O O O O O Hf O O Hf O Dy B Dy O O O B O Dy Dy Dy O O O O O O Dy O", "tags": "11100011100110011011101000011110000000100010011110101111001111101011100022111121112122111221121122212221122111211111211112212211121212112211111211111111111111111111", "positions_angstrom": [[2.98, 9.876, 10.381], [5.119, 9.635, 12.303], [0.752, 6.396, 11.283], [5.177, 0.056, 7.191], [10.236, 8.836, 7.576], [8.065, 0.122, 8.89], [3.742, 1.251, 12.94], [1.756, 8.325, 14.988], [4.808, 0.143, 13.528], [1.141, 4.42, 7.97], [4.697, 5.555, 6.01], [10.4, 3.898, 12.742], [3.477, 0.551, 18.576], [2.021, 5.082, 5.605], [1.091, 3.98, 6.404], [1.809, 7.295, 12.033], [2.83, 9.299, 15.688], [6.965, 6.523, 7.153], [8.975, 9.903, 9.99], [4.821, 5.099, 9.73], [1.103, 6.375, 9.678], [5.476, 10.496, 8.754], [7.992, 6.612, 9.561], [4.266, 1.364, 6.792], [8.49, 2.088, 7.161], [3.159, 6.142, 6.136], [2.283, 10.496, 5.82], [2.767, 0.913, 9.881], [0.725, 4.828, 11.686], [1.896, 1.783, 11.002], [5.002, 6.716, 10.35], [9.384, 10.019, 6.781], [2.674, 8.983, 6.334], [4.204, 9.258, 6.911], [2.622, 1.268, 6.804], [8.585, 3.684, 6.817], [8.774, 4.814, 7.998], [2.877, 6.382, 7.723], [3.311, 2.254, 11.74], [6.706, 0.15, 6.584], [2.934, 7.616, 5.452], [1.292, 8.655, 7.165], [1.565, 8.467, 18.294], [8.154, 0.487, 7.312], [1.854, 2.555, 6.225], [7.912, 8.848, 10.717], [3.253, 4.753, 9.659], [4.751, 5.211, 17.106], [5.691, 4.552, 11.008], [9.471, 7.399, 7.384], [3.974, 4.593, 13.566], [7.084, 4.106, 6.226], [7.112, 6.735, 12.029], [9.983, 0.95, 12.542], [3.783, 9.685, 14.417], [3.699, 8.35, 16.743], [10.009, 3.853, 5.971], [5.543, 4.683, 8.374], [0.591, 4.931, 15.979], [9.759, 7.074, 11.485], [8.264, 7.278, 11.0], [4.71, 5.976, 13.017], [1.632, 3.966, 15.205], [2.164, 1.002, 8.364], [5.704, 6.019, 11.755], [2.068, 5.464, 8.786], [5.084, 3.725, 14.31], [4.13, 1.814, 10.35], [3.375, 3.756, 12.307], [8.352, 6.4, 8.016], [6.032, 5.204, 6.9], [10.206, 9.215, 9.157], [9.447, 3.353, 22.904], [1.941, 10.214, 22.285], [9.476, 1.5, 20.733], [7.332, 6.956, 18.946], [5.939, 0.687, 14.453], [5.637, 2.364, 17.181], [3.384, 8.614, 22.733], [5.759, 9.35, 17.976], [7.855, 4.505, 20.935], [8.742, 5.574, 19.353], [10.026, 8.697, 24.548], [5.971, 3.774, 21.644], [1.972, 1.619, 24.21], [3.153, 1.577, 22.547], [1.91, 1.57, 17.684], [5.151, 5.787, 21.624], [6.01, 3.95, 16.002], [4.201, 3.396, 22.699], [8.758, 1.434, 22.699], [0.56, 0.15, 20.748], [0.118, 8.766, 20.094], [6.882, 4.77, 23.444], [5.993, 0.13, 21.603], [8.509, 0.897, 17.526], [9.838, 7.047, 22.662], [7.284, 7.76, 24.475], [6.009, 6.634, 23.523], [2.812, 8.244, 20.631], [9.952, 10.189, 22.408], [1.577, 3.569, 22.41], [2.053, 8.665, 24.363], [6.951, 2.084, 22.168], [4.705, 7.079, 19.039], [0.698, 6.94, 24.123], [1.795, 6.829, 22.425], [0.31, 2.722, 18.706], [6.078, 7.621, 20.493], [2.668, 5.131, 20.683], [1.964, 5.044, 24.433], [3.973, 5.103, 18.89], [6.889, 1.137, 19.494], [2.813, 4.98, 14.636], [7.57, 9.796, 18.518], [10.289, 6.513, 18.63], [8.792, 5.257, 22.664], [7.821, 3.225, 15.535], [1.369, 3.584, 20.275], [0.911, 3.341, 13.918], [1.265, 6.874, 20.052], [3.095, 5.19, 22.724], [0.584, 3.402, 24.104], [1.895, 1.69, 20.836], [8.454, 8.557, 23.07], [9.968, 1.437, 24.391], [4.979, 1.908, 18.964], [10.429, 5.113, 20.714], [0.616, 0.13, 18.712], [7.451, 10.35, 23.067], [3.683, 8.994, 18.808], [9.988, 5.228, 24.444], [7.472, 9.237, 20.521], [5.468, 8.405, 22.286], [7.518, 6.959, 21.984], [4.707, 1.646, 21.018], [4.014, 6.78, 23.785], [4.38, 0.038, 22.971], [2.992, 3.145, 18.856], [4.949, 9.51, 20.279], [8.781, 2.26, 18.882], [5.438, 3.824, 19.677], [8.391, 4.059, 18.179], [0.76, 10.287, 23.997], [2.168, 2.832, 16.196], [8.94, 5.145, 15.368], [0.363, 9.168, 18.658], [1.252, 6.9, 16.647], [2.227, 5.968, 18.452], [7.76, 8.749, 16.594], [2.17, 0.092, 16.368], [9.045, 8.284, 16.771], [9.897, 2.526, 12.106], [5.094, 9.16, 10.27], [7.781, 1.075, 15.334], [2.227, 9.247, 12.69], [6.926, 5.795, 15.832], [9.615, 8.96, 17.888], [9.559, 0.312, 11.103], [0.848, 0.218, 12.95], [8.923, 0.668, 13.703], [9.264, 4.836, 13.354], [5.87, 7.296, 16.964], [9.623, 7.303, 16.077]]}, "structure_after_r2SCAN": {"cell_angstrom": [10.5, 10.5, 30.0], "elements": "O O Si Si Si O O O Si O O Si O O Si O Si O Si Si O O O O O Si O Si O O O O Si O Si Si O O Si O O O O Si O O O O O O Si O O Si O O O O O O Si O Si O Si Si O O O Si Si O O O O O O O Hf O O Hf O Hf O Hf Hf O Hf O Hf Hf O O Hf O O O Hf O O O O O O Hf O O Hf O O Hf O O Hf O Hf O Hf O Hf Hf Hf O Hf O Hf O O O Hf O O O O O O O O O Hf O O Hf O Dy B Dy O O O B O Dy Dy Dy O O O O O O Dy O", "tags": "11100011100110011011101000011110000000100010011110101111001111101011100022111121112122111221121122212221122111211111211112212211121212112211111211111111111111111111", "positions_angstrom": [[3.001, 9.915, 10.415], [5.127, 9.688, 12.352], [0.762, 6.425, 11.327], [5.177, 0.056, 7.191], [10.236, 8.836, 7.576], [8.065, 0.122, 8.89], [3.784, 1.327, 12.94], [1.853, 8.506, 15.166], [4.859, 0.244, 13.551], [1.141, 4.42, 7.97], [4.697, 5.555, 6.01], [10.387, 3.964, 12.855], [3.627, 0.825, 18.706], [2.021, 5.082, 5.605], [1.091, 3.98, 6.404], [1.779, 7.366, 12.093], [2.944, 9.5, 15.821], [6.965, 6.523, 7.153], [8.985, 9.931, 10.002], [4.817, 5.105, 9.723], [1.134, 6.363, 9.725], [5.476, 10.496, 8.754], [7.988, 6.629, 9.555], [4.266, 1.364, 6.792], [8.49, 2.088, 7.161], [3.159, 6.142, 6.136], [2.283, 10.496, 5.82], [2.769, 0.943, 9.891], [0.735, 4.881, 11.805], [1.909, 1.819, 11.014], [4.997, 6.734, 10.318], [9.384, 10.019, 6.781], [2.674, 8.983, 6.334], [4.204, 9.258, 6.911], [2.622, 1.268, 6.804], [8.585, 3.684, 6.817], [8.774, 4.814, 7.998], [2.877, 6.382, 7.723], [3.327, 2.303, 11.731], [6.706, 0.15, 6.584], [2.934, 7.616, 5.452], [1.292, 8.655, 7.165], [1.709, 8.732, 18.419], [8.154, 0.487, 7.312], [1.854, 2.555, 6.225], [7.931, 8.866, 10.72], [3.254, 4.744, 9.652], [4.83, 5.479, 17.203], [5.69, 4.574, 11.004], [9.471, 7.399, 7.384], [3.976, 4.671, 13.562], [7.084, 4.106, 6.226], [7.103, 6.764, 12.009], [9.986, 0.994, 12.577], [3.835, 9.844, 14.494], [3.876, 8.618, 16.869], [10.009, 3.853, 5.971], [5.543, 4.683, 8.374], [0.664, 5.148, 16.076], [9.756, 7.073, 11.475], [8.266, 7.296, 10.989], [4.683, 6.046, 12.965], [1.657, 4.142, 15.288], [2.164, 1.002, 8.364], [5.701, 6.048, 11.726], [2.068, 5.464, 8.786], [5.113, 3.886, 14.362], [4.132, 1.859, 10.334], [3.385, 3.797, 12.327], [8.352, 6.4, 8.016], [6.032, 5.204, 6.9], [10.206, 9.215, 9.157], [9.602, 3.649, 23.036], [2.096, 10.509, 22.418], [9.61, 1.77, 20.848], [7.451, 7.211, 19.063], [6.007, 0.824, 14.443], [5.679, 2.641, 17.292], [3.539, 8.91, 22.866], [5.914, 9.593, 18.153], [8.005, 4.795, 21.058], [8.872, 5.844, 19.47], [10.181, 8.993, 24.681], [6.123, 4.064, 21.781], [2.127, 1.914, 24.343], [3.308, 1.873, 22.68], [2.05, 1.804, 17.809], [5.317, 6.092, 21.767], [6.028, 4.185, 16.058], [4.356, 3.691, 22.832], [8.914, 1.73, 22.832], [0.711, 0.434, 20.876], [0.261, 9.041, 20.227], [7.038, 5.065, 23.577], [6.14, 0.416, 21.742], [8.644, 1.19, 17.624], [9.993, 7.343, 22.795], [7.44, 8.056, 24.608], [6.164, 6.929, 23.656], [2.959, 8.531, 20.764], [10.107, 10.484, 22.541], [1.732, 3.865, 22.543], [2.208, 8.961, 24.496], [7.103, 2.377, 22.296], [4.833, 7.341, 19.175], [0.853, 7.236, 24.256], [1.95, 7.125, 22.558], [0.456, 2.982, 18.843], [6.21, 7.9, 20.628], [2.826, 5.414, 20.818], [2.119, 5.34, 24.566], [4.093, 5.375, 19.0], [7.03, 1.422, 19.601], [2.814, 5.097, 14.61], [7.719, 10.081, 18.655], [10.414, 6.807, 18.784], [8.947, 5.553, 22.797], [7.824, 3.399, 15.631], [1.518, 3.872, 20.398], [0.857, 3.44, 14.085], [1.406, 7.156, 20.212], [3.25, 5.486, 22.857], [0.739, 3.698, 24.237], [2.026, 1.983, 20.977], [8.609, 8.852, 23.203], [10.123, 1.732, 24.524], [5.111, 2.197, 19.103], [10.57, 5.399, 20.849], [0.753, 0.395, 18.835], [7.606, 10.646, 23.2], [3.834, 9.275, 18.934], [10.143, 5.523, 24.577], [7.611, 9.524, 20.645], [5.624, 8.701, 22.419], [7.672, 7.261, 22.12], [4.85, 1.934, 21.154], [4.169, 7.076, 23.918], [4.535, 0.334, 23.104], [3.126, 3.411, 18.984], [5.081, 9.798, 20.424], [8.926, 2.536, 18.984], [5.563, 4.121, 19.817], [8.564, 4.341, 18.263], [0.915, 10.582, 24.13], [2.241, 3.057, 16.306], [8.991, 5.285, 15.486], [0.508, 9.429, 18.786], [1.275, 7.109, 16.827], [2.326, 6.214, 18.604], [7.88, 9.039, 16.718], [2.31, 0.31, 16.498], [9.144, 8.528, 16.907], [9.955, 2.582, 12.176], [5.078, 9.192, 10.306], [7.814, 1.234, 15.417], [2.276, 9.282, 12.809], [7.003, 5.996, 15.935], [9.754, 9.222, 18.002], [9.502, 0.365, 11.141], [0.846, 0.224, 12.94], [8.972, 0.782, 13.799], [9.239, 4.896, 13.457], [6.007, 7.532, 17.114], [9.663, 7.488, 16.249]]}, "notes_on_the_results": {"known_limit": "Where our DFT code holds a lanthanide's 4f shell in the core, it uses pslibrary's PAW files with an added f projector. That projector was set by agreement with VASP, so a repeat in VASP isn't wholly independent. "}, "run_times": ["melt and quench of 2 cells with the learned potential PET-MAD, 64 runs (164 atoms): 3,274 to 5,510 s each on 4 vCPUs (AMD EPYC).", "r²SCAN relaxation in our DFT code, 128 runs (164 atoms): 138 to 979 s each on 16 vCPUs (AMD EPYC, Intel Xeon).", "HSE06 single point in our DFT code, 4 runs (164 atoms): 504 to 807 s each on 16 vCPUs (AMD EPYC)."]}